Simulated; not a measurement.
{"formula": "La2TiPd4Sb3", "space_group": "P-4m2", "property": "Bader charges", "method": {"name": "r²SCAN, with Bader's analysis of the density", "program": "our DFT code", "known_error": "In our tests on over 100 crystals, our DFT code's and VASP's mean charges of an element differed by 0.01 e in the median, and by about 0.3 e at most, in perchlorates, where our DFT code's match a calculation with all the electrons."}, "notes": ["Sites are numbered by element in the order of the structure's list, and are given only where an element's atoms differ by 0.05 e or more.", "A Bader charge is not an oxidation state: in a salt it's usually smaller, and in an alloy it also counts how the atoms share the space.", "Our own script averages the atoms' charges, and gives any maximum of the density on a bond between two like atoms of a non-metal or metalloid to those atoms.", "Electrons between the atoms, as in an electride, count as an atom's unless the density has a maximum there.", "The values leave out spin–orbit coupling.", "The remaining notes are on the crystal's structure and ground state.", "r²SCAN can give a metal moments that are too large, or that the real one lacks, and can choose the wrong order."], "values": {"mean_charges_e": {"La": 1.56, "Ti": 1.24, "Pd": -0.91, "Sb": -0.24}, "charges_of_unlike_sites_e": {"Pd1": -0.61, "Pd2": -0.57, "Pd3": -1.23}, "mean_basin_volumes_Å3": {"La": 23.1, "Ti": 13.2, "Pd": 22.2, "Sb": 24.5}}, "structure": {"cell": {"a": 4.493, "c": 10.977}, "sites": [["La", "2g", 0, 0.5, 0.2633], ["Ti", "1a", 0, 0, 0], ["Pd", "1c", 0.5, 0.5, 0.5], ["Pd", "1d", 0, 0, 0.5], ["Pd", "2g", 0, 0.5, 0.8739], ["Sb", "1b", 0.5, 0.5, 0], ["Sb", "2g", 0, 0.5, 0.6342]], "relaxed_in": "r²SCAN", "starting_structure": "a calculated one from the Alexandria database"}, "ground_state": {"method": "r²SCAN", "program": "our DFT code", "energy_above_hull_meV_per_atom": 93, "magnetic_order": "ferromagnetic"}, "run_times": {"this_property": ["Our DFT code, r²SCAN single point with Bader charges (10 atoms, 512 k-points, spin-polarised): 30 s on 16 vCPUs (AMD EPYC)."]}}